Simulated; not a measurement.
{"formula": "MgNi14Cu", "space_group": "Amm2", "property": "Bader charges", "method": {"name": "r²SCAN, with Bader's analysis of the density", "program": "our DFT code", "known_error": "In our tests on over 100 crystals, our DFT code's and VASP's mean charges of an element differed by 0.01 e in the median, and by about 0.3 e at most, in perchlorates, where our DFT code's match a calculation with all the electrons."}, "notes": ["Sites are numbered by element in the order of the structure's list, and are given only where an element's atoms differ by 0.05 e or more.", "A Bader charge is not an oxidation state: in a salt it's usually smaller, and in an alloy it also counts how the atoms share the space.", "Our own script averages the atoms' charges, and gives any maximum of the density on a bond between two like atoms of a non-metal or metalloid to those atoms.", "Electrons between the atoms, as in an electride, count as an atom's unless the density has a maximum there.", "The remaining notes are on the crystal's structure and ground state.", "r²SCAN can give a metal moments that are too large, or that the real one lacks, and can choose the wrong order."], "values": {"mean_charges_e": {"Mg": 1.59, "Ni": -0.1, "Cu": -0.21}, "charges_of_unlike_sites_e": {"Ni1": 0.0, "Ni2": 0.01, "Ni3": -0.01, "Ni4": -0.13, "Ni5": -0.3, "Ni6": -0.02, "Ni7": -0.12}, "mean_basin_volumes_Å3": {"Mg": 4.6, "Ni": 11.2, "Cu": 11.9}}, "structure": {"cell": {"a": 8.152, "b": 4.957, "c": 8.608}, "sites": [["Mg", "2a", 0, 0, 0], ["Ni", "2b", 0.5, 0, 0.1681], ["Ni", "2b", 0.5, 0, 0.6674], ["Ni", "4c", 0.248, 0, 0.3326], ["Ni", "4c", 0.2542, 0, 0.8311], ["Ni", "4d", 0, 0.2502, 0.7494], ["Ni", "4e", 0.5, 0.2489, 0.4161], ["Ni", "8f", 0.2565, 0.2481, 0.5843], ["Cu", "2a", 0, 0, 0.5015]], "relaxed_in": "r²SCAN", "starting_structure": "a calculated one from the Alexandria database"}, "ground_state": {"method": "r²SCAN", "program": "our DFT code", "energy_above_hull_meV_per_atom": 59, "magnetic_order": "ferromagnetic"}, "run_times": {"this_property": ["Our DFT code, r²SCAN single point with Bader charges (16 atoms, 1,296 k-points, spin-polarised): 10 min on 16 vCPUs (Intel Xeon)."]}}